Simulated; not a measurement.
{"material": "amorphous Hf₀.₉In₀.₁O₁.₉₅ on GaN", "family": "amorphous insulators on GaN and silicon carbide", "design": {"channel": "GaN", "host": "Hf", "guest": "In", "share": 0.1, "nitrogen": 0}, "what": "one periodic stack of amorphous Hf₀.₉In₀.₁O₁.₉₅ and GaN(0001), with two interfaces", "formula": "Ga120Hf32In4H18N120O79", "method": "Quenched from the melt with the learned potential PET-MAD, and partly relaxed in r²SCAN with the channel's inner planes held. The barriers use this stack's line-up, HSE06 edges for the channel, and dielectric-dependent PBE0 edges for the vibrating glass. The channel is two mirrored halves, whose backs are capped with hydrogen and face each other across a gap.", "check_against_measurements": {"summary": "Barriers for holes were compared with 18 photoemission values from three groups, mostly of simple oxides on GaN. A change of insulator within one group's values was 0.63 eV off, against 1.03 eV for predicting no change, but among the metal oxides alone it was hardly better than predicting no change. Barriers for electrons failed the same check (1.6 eV off, no better than no change), and oxynitrides, the interface's own dipole and the other properties are unchecked.", "properties": {"barrier for holes": {"bar": "missed, with an error in a change of 0.63 eV, where 0.5 was allowed and predicting no change gives 1.03", "least_change_taken_as_resolved": "0.65 eV"}}, "failed": {"barrier for electrons": "an error in a change of 1.63 eV, against a bar of 0.50 and 1.60 for predicting no change"}}, "known_limit": "Against 12 measured cases on GaN and SiC, ten of this method's conduction edges were within about 0.8 eV, as often high as low. MgO's was about 3 eV too low, and that of an oxide of Al and Ti 1.5 eV too high. So a change in the barrier for electrons between insulators was no better than predicting none.", "caveats": ["By our own rule, a cell is partly crystallised if its cations' strongest Bragg peak is over half a perfect crystal's. Glassy ones have 0.15 to 0.4 of it, and some lie between.", "The hybrid's gaps of these glasses can miss those of real films by about 2 eV either way. Silica's is 9.9 eV against a measured 8.9 (Afanas'ev and Stesmans, 2000), and MgO's barriers on GaN are 2.3 eV for holes and 0.1 for electrons, against a measured 1.2 and 2.8 (Supardan and colleagues, 2019)."], "against_photoemission": "This very pair wasn't compared. In the check's HfO₂ on GaN, the barrier for holes is 0.31 eV above the median of 2 series of measurements (whose values span 1.3 eV). This design may miss by another amount.", "quench_ps": 13.8, "partly_crystallised": false, "strongest_bragg_peak_of_the_cations": 0.266, "barriers_ev": {"electrons": 1.613, "holes": 0.933}, "r2scan_gap_at_one_k_point_ev": 2.374, "largest_force_left_ev_angstrom": 0.098, "structure_from_learned_potential": {"lattice_angstrom": [[9.567, 5.524, 0.0], [-9.567, 5.524, 0.0], [0.0, 0.0, 44.256]], "sites_fractional": [["Ga", 0.9951, 0.503, 0.6356], ["Ga", 0.1591, 0.8304, 0.6335], ["Ga", 0.9915, 0.9974, 0.6329], ["Ga", 0.1593, 0.3322, 0.6345], ["Ga", 0.3296, 0.6715, 0.6353], ["Ga", 0.3214, 0.1584, 0.634], ["Ga", 0.4904, 0.4947, 0.6335], ["Ga", 0.6599, 0.8292, 0.6318], ["Ga", 0.4977, 0.0031, 0.6333], ["Ga", 0.6613, 0.3349, 0.6316], ["Ga", 0.8258, 0.6675, 0.6334], ["Ga", 0.8262, 0.169, 0.632], ["N", 0.1617, 0.6657, 0.6198], ["N", 0.3276, 0.9964, 0.6198], ["N", 0.1591, 0.165, 0.6192], ["N", 0.325, 0.502, 0.6204], ["N", 0.4955, 0.8351, 0.6192], ["N", 0.4898, 0.3261, 0.6191], ["N", 0.6577, 0.6609, 0.6187], ["N", 0.8265, 0.9992, 0.619], ["N", 0.661, 0.1684, 0.6181], ["N", 0.8301, 0.5024, 0.6194], ["N", 0.9936, 0.8326, 0.6191], ["N", 0.9963, 0.3376, 0.6199], ["Ga", 0.1662, 0.6662, 0.5757], ["Ga", 0.3328, 0.9997, 0.5754], ["Ga", 0.166, 0.1668, 0.5752], ["Ga", 0.332, 0.5006, 0.5759], ["Ga", 0.4988, 0.8333, 0.5752], ["Ga", 0.4984, 0.3322, 0.5752], ["Ga", 0.6656, 0.6654, 0.5749], ["Ga", 0.8327, 0.9999, 0.5749], ["Ga", 0.6658, 0.1667, 0.5745], ["Ga", 0.8338, 0.5006, 0.5753], ["Ga", 0.9993, 0.8332, 0.5751], ["Ga", 0.0003, 0.3349, 0.5756], ["N", 0.0, 0.5, 0.5608], ["N", 0.1667, 0.8333, 0.5608], ["N", 0.0, 0.0, 0.5608], ["N", 0.1667, 0.3333, 0.5608], ["N", 0.3333, 0.6667, 0.5608], ["N", 0.3333, 0.1667, 0.5608], ["N", 0.5, 0.5, 0.5608], ["N", 0.6667, 0.8333, 0.5608], ["N", 0.5, 0.0, 0.5608], ["N", 0.6667, 0.3333, 0.5608], ["N", 0.8333, 0.6667, 0.5608], ["N", 0.8333, 0.1667, 0.5608], ["Ga", 0.0, 0.5, 0.5166], ["Ga", 0.1667, 0.8333, 0.5166], ["Ga", 0.0, 0.0, 0.5166], ["Ga", 0.1667, 0.3333, 0.5166], ["Ga", 0.3333, 0.6667, 0.5166], ["Ga", 0.3333, 0.1667, 0.5166], ["Ga", 0.5, 0.5, 0.5166], ["Ga", 0.6667, 0.8333, 0.5166], ["Ga", 0.5, 0.0, 0.5166], ["Ga", 0.6667, 0.3333, 0.5166], ["Ga", 0.8333, 0.6667, 0.5166], ["Ga", 0.8333, 0.1667, 0.5166], ["N", 0.1667, 0.6667, 0.5021], ["N", 0.3333, 1.0, 0.5021], ["N", 0.1667, 0.1667, 0.5021], ["N", 0.3333, 0.5, 0.5021], ["N", 0.5, 0.8333, 0.5021], ["N", 0.5, 0.3333, 0.5021], ["N", 0.6667, 0.6667, 0.5021], ["N", 0.8333, 1.0, 0.5021], ["N", 0.6667, 0.1667, 0.5021], ["N", 0.8333, 0.5, 0.5021], ["N", 0.0, 0.8333, 0.5021], ["N", 1.0, 0.3333, 0.5021], ["Ga", 0.1667, 0.6667, 0.4579], ["Ga", 0.3333, 1.0, 0.4579], ["Ga", 0.1667, 0.1667, 0.4579], ["Ga", 0.3333, 0.5, 0.4579], ["Ga", 0.5, 0.8333, 0.4579], ["Ga", 0.5, 0.3333, 0.4579], ["Ga", 0.6667, 0.6667, 0.4579], ["Ga", 0.8333, 1.0, 0.4579], ["Ga", 0.6667, 0.1667, 0.4579], ["Ga", 0.8333, 0.5, 0.4579], ["Ga", 0.0, 0.8333, 0.4579], ["Ga", 1.0, 0.3333, 0.4579], ["N", 0.0, 0.5, 0.4435], ["N", 0.1667, 0.8333, 0.4435], ["N", 0.0, 0.0, 0.4435], ["N", 0.1667, 0.3333, 0.4435], ["N", 0.3333, 0.6667, 0.4435], ["N", 0.3333, 0.1667, 0.4435], ["N", 0.5, 0.5, 0.4435], ["N", 0.6667, 0.8333, 0.4435], ["N", 0.5, 0.0, 0.4435], ["N", 0.6667, 0.3333, 0.4435], ["N", 0.8333, 0.6667, 0.4435], ["N", 0.8333, 0.1667, 0.4435], ["Ga", 0.0, 0.5, 0.3992], ["Ga", 0.1667, 0.8333, 0.3992], ["Ga", 0.0, 0.0, 0.3992], ["Ga", 0.1667, 0.3333, 0.3992], ["Ga", 0.3333, 0.6667, 0.3992], ["Ga", 0.3333, 0.1667, 0.3992], ["Ga", 0.5, 0.5, 0.3992], ["Ga", 0.6667, 0.8333, 0.3992], ["Ga", 0.5, 0.0, 0.3992], ["Ga", 0.6667, 0.3333, 0.3992], ["Ga", 0.8333, 0.6667, 0.3992], ["Ga", 0.8333, 0.1667, 0.3992], ["N", 0.1667, 0.6667, 0.3848], ["N", 0.3333, 1.0, 0.3848], ["N", 0.1667, 0.1667, 0.3848], ["N", 0.3333, 0.5, 0.3848], ["N", 0.5, 0.8333, 0.3848], ["N", 0.5, 0.3333, 0.3848], ["N", 0.6667, 0.6667, 0.3848], ["N", 0.8333, 1.0, 0.3848], ["N", 0.6667, 0.1667, 0.3848], ["N", 0.8333, 0.5, 0.3848], ["N", 0.0, 0.8333, 0.3848], ["N", 1.0, 0.3333, 0.3848], ["H", 0.3333, 1.0, 0.3617], ["H", 0.1667, 0.1667, 0.3617], ["H", 0.3333, 0.5, 0.3617], ["H", 0.5, 0.8333, 0.3617], ["H", 0.6667, 0.6667, 0.3617], ["H", 0.6667, 0.1667, 0.3617], ["H", 0.8333, 0.5, 0.3617], ["H", 0.0, 0.8333, 0.3617], ["H", 1.0, 0.3333, 0.3617], ["Ga", 0.0032, 0.4985, 0.0014], ["Ga", 0.1731, 0.8318, 0.0009], ["Ga", 0.0012, 0.994, 0.9982], ["Ga", 0.1675, 0.3276, 0.9994], ["Ga", 0.3321, 0.6645, 0.0001], ["Ga", 0.3354, 0.1625, 0.9992], ["Ga", 0.5013, 0.4959, 0.0021], ["Ga", 0.6673, 0.8293, 0.0014], ["Ga", 0.5011, 0.9967, 0.9989], ["Ga", 0.6661, 0.3256, 0.0017], ["Ga", 0.838, 0.664, 0.0006], ["Ga", 0.8353, 0.1626, 0.0004], ["N", 0.1679, 0.6628, 0.0161], ["N", 0.3385, 0.0009, 0.0148], ["N", 0.1676, 0.1607, 0.0137], ["N", 0.3333, 0.4963, 0.0139], ["N", 0.4994, 0.8306, 0.0144], ["N", 0.4991, 0.3286, 0.0149], ["N", 0.6698, 0.6632, 0.015], ["N", 0.8364, 0.9961, 0.0141], ["N", 0.6689, 0.1615, 0.0149], ["N", 0.8336, 0.4952, 0.0145], ["N", 0.0034, 0.8303, 0.0141], ["N", 0.0018, 0.3295, 0.0145], ["Ga", 0.1671, 0.6663, 0.0593], ["Ga", 0.3345, 0.0006, 0.0586], ["Ga", 0.1668, 0.1656, 0.0581], ["Ga", 0.3327, 0.4995, 0.0585], ["Ga", 0.4996, 0.8334, 0.0585], ["Ga", 0.4993, 0.3321, 0.059], ["Ga", 0.6674, 0.6665, 0.059], ["Ga", 0.8344, 0.9998, 0.0584], ["Ga", 0.6668, 0.1655, 0.0588], ["Ga", 0.8336, 0.4996, 0.0589], ["Ga", 0.0008, 0.8335, 0.0584], ["Ga", 0.0004, 0.3327, 0.0586], ["N", 0.0, 0.5, 0.0731], ["N", 0.1667, 0.8333, 0.0731], ["N", 0.0, 0.0, 0.0731], ["N", 0.1667, 0.3333, 0.0731], ["N", 0.3333, 0.6667, 0.0731], ["N", 0.3333, 0.1667, 0.0731], ["N", 0.5, 0.5, 0.0731], ["N", 0.6667, 0.8333, 0.0731], ["N", 0.5, 0.0, 0.0731], ["N", 0.6667, 0.3333, 0.0731], ["N", 0.8333, 0.6667, 0.0731], ["N", 0.8333, 0.1667, 0.0731], ["Ga", 0.0, 0.5, 0.1174], ["Ga", 0.1667, 0.8333, 0.1174], ["Ga", 0.0, 0.0, 0.1174], ["Ga", 0.1667, 0.3333, 0.1174], ["Ga", 0.3333, 0.6667, 0.1174], ["Ga", 0.3333, 0.1667, 0.1174], ["Ga", 0.5, 0.5, 0.1174], ["Ga", 0.6667, 0.8333, 0.1174], ["Ga", 0.5, 0.0, 0.1174], ["Ga", 0.6667, 0.3333, 0.1174], ["Ga", 0.8333, 0.6667, 0.1174], ["Ga", 0.8333, 0.1667, 0.1174], ["N", 0.1667, 0.6667, 0.1318], ["N", 0.3333, 1.0, 0.1318], ["N", 0.1667, 0.1667, 0.1318], ["N", 0.3333, 0.5, 0.1318], ["N", 0.5, 0.8333, 0.1318], ["N", 0.5, 0.3333, 0.1318], ["N", 0.6667, 0.6667, 0.1318], ["N", 0.8333, 1.0, 0.1318], ["N", 0.6667, 0.1667, 0.1318], ["N", 0.8333, 0.5, 0.1318], ["N", 0.0, 0.8333, 0.1318], ["N", 1.0, 0.3333, 0.1318], ["Ga", 0.1667, 0.6667, 0.1761], ["Ga", 0.3333, 1.0, 0.1761], ["Ga", 0.1667, 0.1667, 0.1761], ["Ga", 0.3333, 0.5, 0.1761], ["Ga", 0.5, 0.8333, 0.1761], ["Ga", 0.5, 0.3333, 0.1761], ["Ga", 0.6667, 0.6667, 0.1761], ["Ga", 0.8333, 1.0, 0.1761], ["Ga", 0.6667, 0.1667, 0.1761], ["Ga", 0.8333, 0.5, 0.1761], ["Ga", 0.0, 0.8333, 0.1761], ["Ga", 1.0, 0.3333, 0.1761], ["N", 0.0, 0.5, 0.1905], ["N", 0.1667, 0.8333, 0.1905], ["N", 0.0, 0.0, 0.1905], ["N", 0.1667, 0.3333, 0.1905], ["N", 0.3333, 0.6667, 0.1905], ["N", 0.3333, 0.1667, 0.1905], ["N", 0.5, 0.5, 0.1905], ["N", 0.6667, 0.8333, 0.1905], ["N", 0.5, 0.0, 0.1905], ["N", 0.6667, 0.3333, 0.1905], ["N", 0.8333, 0.6667, 0.1905], ["N", 0.8333, 0.1667, 0.1905], ["Ga", 0.0, 0.5, 0.2347], ["Ga", 0.1667, 0.8333, 0.2347], ["Ga", 0.0, 0.0, 0.2347], ["Ga", 0.1667, 0.3333, 0.2347], ["Ga", 0.3333, 0.6667, 0.2347], ["Ga", 0.3333, 0.1667, 0.2347], ["Ga", 0.5, 0.5, 0.2347], ["Ga", 0.6667, 0.8333, 0.2347], ["Ga", 0.5, 0.0, 0.2347], ["Ga", 0.6667, 0.3333, 0.2347], ["Ga", 0.8333, 0.6667, 0.2347], ["Ga", 0.8333, 0.1667, 0.2347], ["N", 0.1667, 0.6667, 0.2492], ["N", 0.3333, 1.0, 0.2492], ["N", 0.1667, 0.1667, 0.2492], ["N", 0.3333, 0.5, 0.2492], ["N", 0.5, 0.8333, 0.2492], ["N", 0.5, 0.3333, 0.2492], ["N", 0.6667, 0.6667, 0.2492], ["N", 0.8333, 1.0, 0.2492], ["N", 0.6667, 0.1667, 0.2492], ["N", 0.8333, 0.5, 0.2492], ["N", 0.0, 0.8333, 0.2492], ["N", 1.0, 0.3333, 0.2492], ["H", 0.3333, 1.0, 0.2723], ["H", 0.1667, 0.1667, 0.2723], ["H", 0.3333, 0.5, 0.2723], ["H", 0.5, 0.8333, 0.2723], ["H", 0.6667, 0.6667, 0.2723], ["H", 0.6667, 0.1667, 0.2723], ["H", 0.8333, 0.5, 0.2723], ["H", 0.0, 0.8333, 0.2723], ["H", 1.0, 0.3333, 0.2723], ["O", 0.0864, 0.9935, 0.9013], ["O", 0.4199, 0.5452, 0.8984], ["O", 0.0935, 0.3552, 0.7824], ["O", 0.3801, 0.4419, 0.8471], ["O", 0.1533, 0.2999, 0.9578], ["Hf", 0.2529, 0.401, 0.8127], ["O", 0.9678, 0.602, 0.7344], ["O", 0.8265, 0.1778, 0.673], ["O", 0.0255, 0.5744, 0.7903], ["O", 0.3371, 0.1586, 0.9557], ["O", 0.1351, 0.2892, 0.676], ["O", 0.3329, 0.7143, 0.6767], ["In", 0.519, 0.4366, 0.756], ["Hf", 0.057, 0.1508, 0.7684], ["O", 0.0513, 0.2212, 0.9035], ["Hf", 0.1774, 0.1611, 0.9312], ["Hf", 0.9905, 0.0634, 0.8664], ["O", 0.67, 0.3478, 0.6736], ["O", 0.6409, 0.3187, 0.9602], ["O", 0.1528, 0.5267, 0.733], ["In", 0.7401, 0.0797, 0.7561], ["O", 0.8592, 0.3592, 0.909], ["O", 0.4583, 0.2597, 0.7225], ["Hf", 0.9635, 0.4173, 0.7604], ["O", 0.5808, 0.9474, 0.7869], ["Hf", 0.4867, 0.3666, 0.8665], ["Hf", 0.352, 0.5983, 0.7503], ["O", 0.553, 0.8223, 0.9051], ["O", 0.5516, 0.0293, 0.7325], ["Hf", 0.5244, 0.8626, 0.7006], ["O", 0.6057, 0.0944, 0.841], ["O", 0.659, 0.8214, 0.96], ["O", 0.3091, 0.277, 0.8964], ["O", 0.8549, 0.1408, 0.8547], ["O", 0.1207, 0.1315, 0.7242], ["Hf", 0.9106, 0.8181, 0.9234], ["O", 0.2859, 0.7762, 0.8959], ["O", 0.6227, 0.4064, 0.7885], ["O", 0.8274, 0.939, 0.9024], ["O", 0.6887, 0.5661, 0.7265], ["O", 0.9659, 0.9785, 0.6755], ["In", 0.7651, 0.2532, 0.8716], ["Hf", 0.7201, 0.9987, 0.824], ["Hf", 0.3953, 0.9045, 0.7694], ["O", 0.8053, 0.6643, 0.6753], ["O", 0.3397, 0.4202, 0.7335], ["Hf", 0.1853, 0.6787, 0.8217], ["O", 0.126, 0.2474, 0.8461], ["O", 0.8814, 0.7593, 0.8757], ["O", 0.8684, 0.7001, 0.8005], ["O", 0.0779, 0.9794, 0.7787], ["O", 0.5177, 0.5039, 0.9594], ["O", 0.6438, 0.5742, 0.8556], ["Hf", 0.0101, 0.7701, 0.7684], ["O", 0.0275, 0.5036, 0.96], ["Hf", 0.7368, 0.7564, 0.7084], ["Hf", 0.2512, 0.0567, 0.8092], ["Hf", 0.1631, 0.6869, 0.7064], ["O", 0.3247, 0.7056, 0.7864], ["In", 0.6997, 0.9954, 0.933], ["O", 0.1852, 0.8623, 0.7321], ["O", 0.7635, 0.3318, 0.7264], ["O", 0.0114, 0.9823, 0.956], ["O", 0.6884, 0.6656, 0.9154], ["O", 0.3364, 0.6562, 0.9578], ["O", 0.1364, 0.8217, 0.6752], ["O", 0.846, 0.1653, 0.9583], ["O", 0.9452, 0.2249, 0.7376], ["Hf", 0.3114, 0.3009, 0.6982], ["Hf", 0.468, 0.9209, 0.8752], ["O", 0.3587, 0.7805, 0.7306], ["Hf", 0.5819, 0.1966, 0.7059], ["Hf", 0.6113, 0.2473, 0.8083], ["Hf", 0.9462, 0.1386, 0.6973], ["O", 0.8214, 0.9041, 0.8421], ["O", 0.0439, 0.7423, 0.9141], ["Hf", 0.1744, 0.6781, 0.933], ["O", 0.5824, 0.3419, 0.9049], ["O", 0.4166, 0.5227, 0.7849], ["Hf", 0.6813, 0.7648, 0.8739], ["O", 0.3605, 0.0318, 0.896], ["O", 0.4328, 0.2183, 0.8356], ["O", 0.7817, 0.2606, 0.7842], ["O", 0.5657, 0.8361, 0.8485], ["O", 0.2011, 0.8513, 0.7917], ["O", 0.2425, 0.2268, 0.7919], ["O", 0.2149, 0.8255, 0.9621], ["Hf", 0.2272, 0.4076, 0.8805], ["O", 0.2758, 0.1174, 0.6759], ["O", 0.8399, 0.6543, 0.9581], ["Hf", 0.8378, 0.6158, 0.8408], ["Hf", 0.9927, 0.3375, 0.9332], ["O", 0.1263, 0.9901, 0.8453], ["Hf", 0.6694, 0.4902, 0.938], ["Hf", 0.1598, 0.8683, 0.8778], ["O", 0.9943, 0.5369, 0.6777], ["Hf", 0.8148, 0.5108, 0.7016], ["O", 0.0436, 0.6813, 0.8506], ["O", 0.9294, 0.8327, 0.7288], ["O", 0.4328, 0.0942, 0.7852], ["O", 0.6332, 0.7992, 0.6729], ["O", 0.3099, 0.8761, 0.8435], ["O", 0.7578, 0.9634, 0.7174], ["Hf", 0.4921, 0.1444, 0.9297], ["O", 0.2005, 0.5227, 0.8409], ["O", 0.5443, 0.7112, 0.7282], ["O", 0.4456, 0.4447, 0.6725], ["O", 0.8677, 0.0509, 0.7879], ["Hf", 0.1118, 0.955, 0.7032], ["O", 0.527, 0.0195, 0.9574], ["O", 0.6186, 0.0903, 0.9021], ["Hf", 0.4928, 0.6572, 0.9346], ["O", 0.5182, 0.022, 0.6755], ["O", 0.1515, 0.496, 0.9093], ["O", 0.7368, 0.3936, 0.8437]]}, "structure_after_r2scan": {"lattice_angstrom": [[9.567, 5.524, 0.0], [-9.567, 5.524, 0.0], [0.0, 0.0, 44.256]], "sites_fractional": [["Ga", 0.9966, 0.5039, 0.6358], ["Ga", 0.1601, 0.8308, 0.6335], ["Ga", 0.9928, 0.9978, 0.6331], ["Ga", 0.1604, 0.3324, 0.6344], ["Ga", 0.331, 0.6723, 0.6355], ["Ga", 0.3233, 0.1592, 0.6341], ["Ga", 0.4921, 0.4958, 0.6338], ["Ga", 0.6613, 0.83, 0.632], ["Ga", 0.4988, 0.0036, 0.6334], ["Ga", 0.6626, 0.3357, 0.6319], ["Ga", 0.8272, 0.6678, 0.6336], ["Ga", 0.8274, 0.1695, 0.6323], ["N", 0.1631, 0.6665, 0.6198], ["N", 0.3286, 0.9968, 0.6197], ["N", 0.1605, 0.1653, 0.6193], ["N", 0.3265, 0.5025, 0.6205], ["N", 0.4968, 0.8358, 0.6193], ["N", 0.4911, 0.3272, 0.6192], ["N", 0.6593, 0.6618, 0.6188], ["N", 0.828, 0.0001, 0.6191], ["N", 0.6623, 0.1691, 0.6183], ["N", 0.8314, 0.5029, 0.6195], ["N", 0.9946, 0.833, 0.6192], ["N", 0.9972, 0.3381, 0.62], ["Ga", 0.1663, 0.6662, 0.5758], ["Ga", 0.3329, 0.9997, 0.5755], ["Ga", 0.1661, 0.1667, 0.5754], ["Ga", 0.3322, 0.5007, 0.576], ["Ga", 0.499, 0.8334, 0.5753], ["Ga", 0.4985, 0.3323, 0.5753], ["Ga", 0.6658, 0.6655, 0.5751], ["Ga", 0.8329, 0.0, 0.5751], ["Ga", 0.666, 0.1668, 0.5747], ["Ga", 0.834, 0.5008, 0.5755], ["Ga", 0.9993, 0.8332, 0.5752], ["Ga", 0.0004, 0.335, 0.5757], ["N", 0.0, 0.5, 0.5608], ["N", 0.1667, 0.8333, 0.5608], ["N", 0.0, 0.0, 0.5608], ["N", 0.1667, 0.3333, 0.5608], ["N", 0.3333, 0.6667, 0.5608], ["N", 0.3333, 0.1667, 0.5608], ["N", 0.5, 0.5, 0.5608], ["N", 0.6667, 0.8333, 0.5608], ["N", 0.5, 0.0, 0.5608], ["N", 0.6667, 0.3333, 0.5608], ["N", 0.8333, 0.6667, 0.5608], ["N", 0.8333, 0.1667, 0.5608], ["Ga", 0.0, 0.5, 0.5166], ["Ga", 0.1667, 0.8333, 0.5166], ["Ga", 0.0, 0.0, 0.5166], ["Ga", 0.1667, 0.3333, 0.5166], ["Ga", 0.3333, 0.6667, 0.5166], ["Ga", 0.3333, 0.1667, 0.5166], ["Ga", 0.5, 0.5, 0.5166], ["Ga", 0.6667, 0.8333, 0.5166], ["Ga", 0.5, 0.0, 0.5166], ["Ga", 0.6667, 0.3333, 0.5166], ["Ga", 0.8333, 0.6667, 0.5166], ["Ga", 0.8333, 0.1667, 0.5166], ["N", 0.1667, 0.6667, 0.5021], ["N", 0.3333, 1.0, 0.5021], ["N", 0.1667, 0.1667, 0.5021], ["N", 0.3333, 0.5, 0.5021], ["N", 0.5, 0.8333, 0.5021], ["N", 0.5, 0.3333, 0.5021], ["N", 0.6667, 0.6667, 0.5021], ["N", 0.8333, 1.0, 0.5021], ["N", 0.6667, 0.1667, 0.5021], ["N", 0.8333, 0.5, 0.5021], ["N", 0.0, 0.8333, 0.5021], ["N", 1.0, 0.3333, 0.5021], ["Ga", 0.1667, 0.6667, 0.4579], ["Ga", 0.3333, 1.0, 0.4579], ["Ga", 0.1667, 0.1667, 0.4579], ["Ga", 0.3333, 0.5, 0.4579], ["Ga", 0.5, 0.8333, 0.4579], ["Ga", 0.5, 0.3333, 0.4579], ["Ga", 0.6667, 0.6667, 0.4579], ["Ga", 0.8333, 1.0, 0.4579], ["Ga", 0.6667, 0.1667, 0.4579], ["Ga", 0.8333, 0.5, 0.4579], ["Ga", 0.0, 0.8333, 0.4579], ["Ga", 1.0, 0.3333, 0.4579], ["N", 0.0, 0.5, 0.4435], ["N", 0.1667, 0.8333, 0.4435], ["N", 0.0, 0.0, 0.4435], ["N", 0.1667, 0.3333, 0.4435], ["N", 0.3333, 0.6667, 0.4435], ["N", 0.3333, 0.1667, 0.4435], ["N", 0.5, 0.5, 0.4435], ["N", 0.6667, 0.8333, 0.4435], ["N", 0.5, 0.0, 0.4435], ["N", 0.6667, 0.3333, 0.4435], ["N", 0.8333, 0.6667, 0.4435], ["N", 0.8333, 0.1667, 0.4435], ["Ga", 0.0, 0.5, 0.3992], ["Ga", 0.1667, 0.8333, 0.3992], ["Ga", 0.0, 0.0, 0.3992], ["Ga", 0.1667, 0.3333, 0.3992], ["Ga", 0.3333, 0.6667, 0.3992], ["Ga", 0.3333, 0.1667, 0.3992], ["Ga", 0.5, 0.5, 0.3992], ["Ga", 0.6667, 0.8333, 0.3992], ["Ga", 0.5, 0.0, 0.3992], ["Ga", 0.6667, 0.3333, 0.3992], ["Ga", 0.8333, 0.6667, 0.3992], ["Ga", 0.8333, 0.1667, 0.3992], ["N", 0.1667, 0.6667, 0.3848], ["N", 0.3333, 1.0, 0.3848], ["N", 0.1667, 0.1667, 0.3848], ["N", 0.3333, 0.5, 0.3848], ["N", 0.5, 0.8333, 0.3848], ["N", 0.5, 0.3333, 0.3848], ["N", 0.6667, 0.6667, 0.3848], ["N", 0.8333, 1.0, 0.3848], ["N", 0.6667, 0.1667, 0.3848], ["N", 0.8333, 0.5, 0.3848], ["N", 0.0, 0.8333, 0.3848], ["N", 1.0, 0.3333, 0.3848], ["H", 0.3333, 1.0, 0.3617], ["H", 0.1667, 0.1667, 0.3617], ["H", 0.3333, 0.5, 0.3617], ["H", 0.5, 0.8333, 0.3617], ["H", 0.6667, 0.6667, 0.3617], ["H", 0.6667, 0.1667, 0.3617], ["H", 0.8333, 0.5, 0.3617], ["H", 0.0, 0.8333, 0.3617], ["H", 1.0, 0.3333, 0.3617], ["Ga", 0.0073, 0.5027, 0.0013], ["Ga", 0.1769, 0.8356, 0.001], ["Ga", 0.0053, 0.9986, 0.9982], ["Ga", 0.171, 0.3315, 0.9996], ["Ga", 0.3361, 0.6689, 0.0001], ["Ga", 0.3389, 0.1664, 0.9991], ["Ga", 0.5047, 0.5002, 0.0018], ["Ga", 0.6711, 0.834, 0.0014], ["Ga", 0.5045, 0.0009, 0.9986], ["Ga", 0.6695, 0.3302, 0.0017], ["Ga", 0.8418, 0.6686, 0.0006], ["Ga", 0.8392, 0.1674, 0.0003], ["N", 0.1718, 0.6665, 0.0161], ["N", 0.3422, 0.0053, 0.0148], ["N", 0.1714, 0.1647, 0.0138], ["N", 0.3369, 0.5003, 0.0139], ["N", 0.5031, 0.8349, 0.0144], ["N", 0.5022, 0.3328, 0.0149], ["N", 0.6731, 0.6673, 0.015], ["N", 0.8403, 0.0007, 0.0141], ["N", 0.6723, 0.1658, 0.0148], ["N", 0.8375, 0.4994, 0.0145], ["N", 0.0071, 0.8346, 0.0142], ["N", 0.0055, 0.3337, 0.0146], ["Ga", 0.1675, 0.6667, 0.0592], ["Ga", 0.335, 0.0012, 0.0585], ["Ga", 0.1673, 0.166, 0.058], ["Ga", 0.3332, 0.5, 0.0584], ["Ga", 0.4998, 0.8339, 0.0584], ["Ga", 0.4994, 0.3325, 0.0588], ["Ga", 0.6677, 0.6669, 0.0589], ["Ga", 0.8348, 0.0004, 0.0583], ["Ga", 0.6671, 0.1659, 0.0586], ["Ga", 0.834, 0.5, 0.0587], ["Ga", 0.0011, 0.834, 0.0583], ["Ga", 0.0007, 0.3333, 0.0585], ["N", 0.0, 0.5, 0.0731], ["N", 0.1667, 0.8333, 0.0731], ["N", 0.0, 0.0, 0.0731], ["N", 0.1667, 0.3333, 0.0731], ["N", 0.3333, 0.6667, 0.0731], ["N", 0.3333, 0.1667, 0.0731], ["N", 0.5, 0.5, 0.0731], ["N", 0.6667, 0.8333, 0.0731], ["N", 0.5, 0.0, 0.0731], ["N", 0.6667, 0.3333, 0.0731], ["N", 0.8333, 0.6667, 0.0731], ["N", 0.8333, 0.1667, 0.0731], ["Ga", 0.0, 0.5, 0.1174], ["Ga", 0.1667, 0.8333, 0.1174], ["Ga", 0.0, 0.0, 0.1174], ["Ga", 0.1667, 0.3333, 0.1174], ["Ga", 0.3333, 0.6667, 0.1174], ["Ga", 0.3333, 0.1667, 0.1174], ["Ga", 0.5, 0.5, 0.1174], ["Ga", 0.6667, 0.8333, 0.1174], ["Ga", 0.5, 0.0, 0.1174], ["Ga", 0.6667, 0.3333, 0.1174], ["Ga", 0.8333, 0.6667, 0.1174], ["Ga", 0.8333, 0.1667, 0.1174], ["N", 0.1667, 0.6667, 0.1318], ["N", 0.3333, 1.0, 0.1318], ["N", 0.1667, 0.1667, 0.1318], ["N", 0.3333, 0.5, 0.1318], ["N", 0.5, 0.8333, 0.1318], ["N", 0.5, 0.3333, 0.1318], ["N", 0.6667, 0.6667, 0.1318], ["N", 0.8333, 1.0, 0.1318], ["N", 0.6667, 0.1667, 0.1318], ["N", 0.8333, 0.5, 0.1318], ["N", 0.0, 0.8333, 0.1318], ["N", 1.0, 0.3333, 0.1318], ["Ga", 0.1667, 0.6667, 0.1761], ["Ga", 0.3333, 1.0, 0.1761], ["Ga", 0.1667, 0.1667, 0.1761], ["Ga", 0.3333, 0.5, 0.1761], ["Ga", 0.5, 0.8333, 0.1761], ["Ga", 0.5, 0.3333, 0.1761], ["Ga", 0.6667, 0.6667, 0.1761], ["Ga", 0.8333, 1.0, 0.1761], ["Ga", 0.6667, 0.1667, 0.1761], ["Ga", 0.8333, 0.5, 0.1761], ["Ga", 0.0, 0.8333, 0.1761], ["Ga", 1.0, 0.3333, 0.1761], ["N", 0.0, 0.5, 0.1905], ["N", 0.1667, 0.8333, 0.1905], ["N", 0.0, 0.0, 0.1905], ["N", 0.1667, 0.3333, 0.1905], ["N", 0.3333, 0.6667, 0.1905], ["N", 0.3333, 0.1667, 0.1905], ["N", 0.5, 0.5, 0.1905], ["N", 0.6667, 0.8333, 0.1905], ["N", 0.5, 0.0, 0.1905], ["N", 0.6667, 0.3333, 0.1905], ["N", 0.8333, 0.6667, 0.1905], ["N", 0.8333, 0.1667, 0.1905], ["Ga", 0.0, 0.5, 0.2347], ["Ga", 0.1667, 0.8333, 0.2347], ["Ga", 0.0, 0.0, 0.2347], ["Ga", 0.1667, 0.3333, 0.2347], ["Ga", 0.3333, 0.6667, 0.2347], ["Ga", 0.3333, 0.1667, 0.2347], ["Ga", 0.5, 0.5, 0.2347], ["Ga", 0.6667, 0.8333, 0.2347], ["Ga", 0.5, 0.0, 0.2347], ["Ga", 0.6667, 0.3333, 0.2347], ["Ga", 0.8333, 0.6667, 0.2347], ["Ga", 0.8333, 0.1667, 0.2347], ["N", 0.1667, 0.6667, 0.2492], ["N", 0.3333, 1.0, 0.2492], ["N", 0.1667, 0.1667, 0.2492], ["N", 0.3333, 0.5, 0.2492], ["N", 0.5, 0.8333, 0.2492], ["N", 0.5, 0.3333, 0.2492], ["N", 0.6667, 0.6667, 0.2492], ["N", 0.8333, 1.0, 0.2492], ["N", 0.6667, 0.1667, 0.2492], ["N", 0.8333, 0.5, 0.2492], ["N", 0.0, 0.8333, 0.2492], ["N", 1.0, 0.3333, 0.2492], ["H", 0.3333, 1.0, 0.2723], ["H", 0.1667, 0.1667, 0.2723], ["H", 0.3333, 0.5, 0.2723], ["H", 0.5, 0.8333, 0.2723], ["H", 0.6667, 0.6667, 0.2723], ["H", 0.6667, 0.1667, 0.2723], ["H", 0.8333, 0.5, 0.2723], ["H", 0.0, 0.8333, 0.2723], ["H", 1.0, 0.3333, 0.2723], ["O", 0.0971, 0.0038, 0.9013], ["O", 0.4351, 0.5612, 0.8974], ["O", 0.1045, 0.3638, 0.7824], ["O", 0.3919, 0.4493, 0.8468], ["O", 0.1618, 0.3068, 0.9581], ["Hf", 0.2638, 0.4087, 0.8127], ["O", 0.9737, 0.6061, 0.7345], ["O", 0.8302, 0.1791, 0.6732], ["O", 0.0348, 0.5804, 0.7908], ["O", 0.3454, 0.1661, 0.9557], ["O", 0.1394, 0.2926, 0.6759], ["O", 0.3362, 0.7165, 0.6767], ["In", 0.525, 0.4412, 0.7559], ["Hf", 0.0679, 0.1574, 0.7682], ["O", 0.0639, 0.2317, 0.9034], ["Hf", 0.188, 0.1711, 0.9308], ["Hf", 0.0011, 0.0735, 0.8663], ["O", 0.6728, 0.3495, 0.6737], ["O", 0.6494, 0.3301, 0.9603], ["O", 0.1587, 0.5314, 0.733], ["In", 0.7488, 0.0867, 0.7562], ["O", 0.8727, 0.3689, 0.9083], ["O", 0.4615, 0.2622, 0.7228], ["Hf", 0.9733, 0.424, 0.761], ["O", 0.5898, 0.9524, 0.787], ["Hf", 0.5005, 0.3764, 0.8659], ["Hf", 0.3584, 0.6023, 0.7503], ["O", 0.5631, 0.8337, 0.9054], ["O", 0.5584, 0.0325, 0.7325], ["Hf", 0.5293, 0.8658, 0.7008], ["O", 0.6174, 0.1041, 0.8407], ["O", 0.6676, 0.8308, 0.9601], ["O", 0.3238, 0.2909, 0.8969], ["O", 0.8657, 0.1501, 0.8544], ["O", 0.1265, 0.1348, 0.7241], ["Hf", 0.9204, 0.8279, 0.9235], ["O", 0.2967, 0.787, 0.8962], ["O", 0.6316, 0.4136, 0.7882], ["O", 0.8381, 0.9499, 0.9026], ["O", 0.6948, 0.5703, 0.7267], ["O", 0.9702, 0.9811, 0.6756], ["In", 0.7745, 0.262, 0.8712], ["Hf", 0.7307, 0.0066, 0.8239], ["Hf", 0.4038, 0.9089, 0.7696], ["O", 0.8102, 0.6667, 0.6754], ["O", 0.3409, 0.4214, 0.7339], ["Hf", 0.1943, 0.6864, 0.822], ["O", 0.1381, 0.257, 0.8463], ["O", 0.8916, 0.7686, 0.8761], ["O", 0.8805, 0.7104, 0.801], ["O", 0.0886, 0.9868, 0.7785], ["O", 0.5255, 0.5128, 0.9593], ["O", 0.655, 0.5851, 0.8558], ["Hf", 0.0185, 0.7773, 0.7684], ["O", 0.0369, 0.5109, 0.96], ["Hf", 0.7427, 0.7601, 0.7084], ["Hf", 0.2618, 0.0637, 0.8092], ["Hf", 0.1681, 0.6901, 0.7064], ["O", 0.3332, 0.7108, 0.7867], ["In", 0.7107, 0.0061, 0.9329], ["O", 0.1907, 0.8661, 0.7319], ["O", 0.7649, 0.3334, 0.7264], ["O", 0.0204, 0.9909, 0.9563], ["O", 0.6988, 0.6768, 0.9157], ["O", 0.3458, 0.6645, 0.9579], ["O", 0.1391, 0.8244, 0.6751], ["O", 0.8558, 0.1757, 0.9584], ["O", 0.9538, 0.2311, 0.7375], ["Hf", 0.3161, 0.3053, 0.6983], ["Hf", 0.4778, 0.9303, 0.8751], ["O", 0.3638, 0.7846, 0.7306], ["Hf", 0.5843, 0.1983, 0.706], ["Hf", 0.6194, 0.2544, 0.8081], ["Hf", 0.9517, 0.1422, 0.6975], ["O", 0.8314, 0.9129, 0.8423], ["O", 0.055, 0.7535, 0.9143], ["Hf", 0.1827, 0.6867, 0.9328], ["O", 0.5939, 0.3522, 0.9048], ["O", 0.4272, 0.5305, 0.7847], ["Hf", 0.6899, 0.7736, 0.874], ["O", 0.3704, 0.0424, 0.8961], ["O", 0.4426, 0.2249, 0.8355], ["O", 0.7912, 0.2667, 0.7845], ["O", 0.5758, 0.8462, 0.8489], ["O", 0.2102, 0.8576, 0.7917], ["O", 0.2515, 0.2334, 0.7924], ["O", 0.2231, 0.8313, 0.9625], ["Hf", 0.2409, 0.4193, 0.8802], ["O", 0.2825, 0.1221, 0.676], ["O", 0.8483, 0.6622, 0.9583], ["Hf", 0.8489, 0.6261, 0.8412], ["Hf", 0.0041, 0.3463, 0.9329], ["O", 0.1368, 0.9991, 0.8453], ["Hf", 0.6779, 0.5004, 0.9377], ["Hf", 0.1701, 0.8787, 0.8778], ["O", 0.9979, 0.539, 0.6777], ["Hf", 0.8192, 0.5128, 0.702], ["O", 0.0538, 0.6899, 0.8511], ["O", 0.9354, 0.8358, 0.729], ["O", 0.4431, 0.0998, 0.7853], ["O", 0.6387, 0.8033, 0.673], ["O", 0.3199, 0.8854, 0.8434], ["O", 0.7639, 0.9669, 0.7179], ["Hf", 0.5029, 0.1554, 0.9294], ["O", 0.2124, 0.5319, 0.841], ["O", 0.5488, 0.7141, 0.728], ["O", 0.4517, 0.4506, 0.6731], ["O", 0.8791, 0.0595, 0.7879], ["Hf", 0.1173, 0.9582, 0.7033], ["O", 0.5362, 0.0303, 0.9575], ["O", 0.6287, 0.1011, 0.9021], ["Hf", 0.5021, 0.6672, 0.9344], ["O", 0.5208, 0.0236, 0.6754], ["O", 0.1662, 0.506, 0.91], ["O", 0.7419, 0.4028, 0.844]]}, "definitions": "The barrier for holes is the channel's valence edge less the insulator's, and that for electrons is the insulator's conduction edge less the channel's. By our own rule, the glass's valence edge passes over one filled level for every 20 anions, which in oxides usually puts it 0.2 to 0.7 eV under the highest, and with nitrogen can put it further. Its conduction edge passes over up to as many empty levels that are spread over fewer than ten atoms.", "run_times": ["r²SCAN and HSE06 on the channel's crystal (4 atoms): 11 s on 16 vCPUs (Intel Xeon).", "melt, quench and vibrations of the glass with PET-MAD, 6 runs (106 atoms): 1,585 to 1,782 s each on 4 vCPUs (AMD EPYC, Intel Xeon).", "r²SCAN relaxation of the glass in the DFT code, 6 runs (106 atoms): 212 to 595 s each on 16 vCPUs (AMD EPYC).", "levels of the glass in the DFT code, once with HSE06 and twice with dielectric-dependent PBE0, 6 runs (106 atoms): 540 to 1,050 s each on 16 vCPUs (AMD EPYC).", "melt and quench of the insulator on the channel with PET-MAD, 10 runs (283 atoms): 709 to 3,453 s each on 16 vCPUs (AMD EPYC, Intel Xeon).", "r²SCAN relaxation of the stack in the DFT code, 10 runs (373 atoms): 553 to 808 s each on 16 vCPUs (AMD EPYC, Intel Xeon)."]}